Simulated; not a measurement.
{"formula": "V3Au", "space_group": "Pm-3n", "property": "magnetic moments under pressure", "method": {"name": "r²SCAN, from cells of slightly less and more volume with the shape and atoms relaxed, at 0 K", "program": "dft", "known_error": "In our tests of r²SCAN on three strongly magnetic metals, the net moment's fall with pressure was within 12% of the measured one in two of them, but three times too small in YFe₂, and in 29 crystals whose d ln m/d ln V was 1 or more, another meta-GGA found no magnetic order in half, and typically differed by a factor of two in the rest."}, "notes": ["r²SCAN can give V, Cr or Mn moments that are too large, or that the real metal lacks, and may then make it far too soft. In one test, on ten metals in which a third or more of the atoms were of those elements and had at least 1 μB, three bulk moduli were 24 to 43% below the measured ones, and the rest within 18%.", "The values leave out spin–orbit coupling.", "The remaining notes are on the crystal's structure and ground state.", "r²SCAN can give a metal moments that are too large, or that the real one lacks, and can choose the wrong order."], "caution": "The crystal's structure or ground state is in some doubt; see the notes after the results.", "structure": {"cell": {"a": 4.884}, "sites": [["V", "6c", 0.25, 0, 0.5], ["Au", "2a", 0, 0, 0]], "relaxed_in": "r²SCAN", "starting_structure": "a calculated one from the Materials Project"}, "values": {"log_moment_slope_with_log_volume": 3.14, "hydrostatic_bulk_modulus_GPa": 159}, "ground_state": {"method": "r²SCAN", "program": "dft", "energy_above_hull_meV_per_atom": 0, "magnetic_order": "antiferromagnetic"}, "notes_on_the_results": {"notes": ["With 2% less and more volume (steps of 0.02 in ln V), and the shape and atoms relaxed, in the same magnetic order, the pressure changes by +3.35 and −3.01 GPa, which is a bulk modulus of 159 GPa.", "The integral of the spin density's size, which is 1.04 μB per atom, changes by −6.29% when squeezed and by +6.27% when stretched, so d ln m/d ln V is 3.14.", "The remaining notes are on the crystal's structure and ground state.", "In its magnetic order, a distortion strains the crystal by up to 0.6%, which is averaged out in the structure that is given."]}, "run_times": {"this_property": ["r²SCAN relaxation in a fixed cell, 7 runs (8 atoms, 686 k-points, spin-polarised): from 27 s (1 step) to 1.9 min (3 steps) on 16 vCPUs, summing to 8.4 min."]}}